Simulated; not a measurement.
{"formula": "InBi", "space_group": "P4/nmm", "property": "dilute substitutional solute", "of": {"solute": "Si"}, "method": {"name": "r²SCAN+rVV10 supercell, relaxed in a fixed cell and corrected for its strain", "program": "dft", "known_error": "In pure non-magnetic metals, plain r²SCAN missed 22 measured heats of solution by 0.13 eV on average and up to 0.5, 32 changes of volume by 0.6 Å³ and up to 3.8, with transition metals' the worst, and 18 bindings with a vacancy by 0.07 eV and up to 0.2, and all three heats at saturation were 0.3 to 0.7 eV too high; no compound was checked."}, "notes": ["One atom of Si took the place of one of In or Bi in a supercell of 48 atoms that repeats every 9.7 Å, and the atoms were relaxed in the fixed cell. Each of two unlike sites was calculated.", "The values leave out spin–orbit coupling.", "The remaining notes are on the crystal's structure and ground state.", "A real form can lie above another if it is made at high pressure or temperature. DFT can also misrank two forms, as r²SCAN puts rutile above anatase, and hcp Co above bcc."], "caution": "The crystal's structure or ground state is in some doubt; see the notes after the results.", "structure": {"origin_choice": 2, "cell": {"a": 4.863, "c": 5.157}, "sites": [["In", "2a", 0.75, 0.25, 0], ["Bi", "2c", 0.25, 0.25, 0.3667]], "relaxed_in": "r²SCAN+rVV10", "starting_structure": "a measured one from the Crystallography Open Database"}, "values": {"replaces": "In", "heat_of_solution_from_its_element_eV": 1.0, "chemical_potential_of_the_replaced_atom_for_that_heat_from_its_element_eV": -0.05, "heat_of_solution_at_saturation_eV": 1.0, "change_of_volume_Å3_per_solute_atom": -2.4}, "ground_state": {"method": "r²SCAN+rVV10", "program": "dft", "energy_above_hull_meV_per_atom": 12, "magnetic_order": "none"}, "notes_on_the_results": {"notes": ["Its heat of solution on In is 1.00 eV, counted from Si (space group Fd-3m). That is for the growth of the host that favours the solute most, with a chemical potential, counted from the element at 0 K, of −0.05 eV for In, in equilibrium with elemental Bi. The heat would be 1.40 eV on Bi, in the growth that favours each. So those differences needn't be site preferences. The Si prefers the site of In to that of Bi by 0.46 eV where the host is grown poorest in In, and the site of In to that of Bi by 0.35 eV where it is poorest in Bi. None of the compounds of Si that were calculated would form first in that growth, so the heat at saturation is the same. The higher the heat at saturation, the less dissolves.", "With the Si on In, relaxing moves the nearest atoms: 4 Bi by 0.24 Å inwards; 4 In by 0.06 Å outwards. The Si stays on the site, and as nearest neighbours has 4 Bi at 2.84 Å and 4 In at 3.50 Å. By the cell's stress and the host's bulk modulus, each atom of Si would shrink the crystal by 2.4 Å³, or 8% of a mean atom's volume. This state has no moments, and no run started with one on the solute.", "On Bi the Si would change the volume by −11.1 Å³, and has 4 In at 2.80 Å.", "No site between the atoms was calculated. Each cell was relaxed again after the Si had been pushed 0.3 Å off its place, so that no symmetry could hold it. That gained no more than 0.02 eV. A lower form may still have been missed. Zero-point motion and the entropy of vibrations are left out.", "The remaining notes are on the crystal's structure and ground state.", "Its cell's c ends 8% longer than in the measured structure from which it began, which is beyond the usual error.", "The crystal lies 12 meV per atom above another structure of this formula, one from the Materials Project in space group F-43m.", "Spin–orbit coupling takes the ground state's density of states at the Fermi level from 0.23 to 0.16 per eV per atom."]}, "run_times": {"this_property": ["Choice of a supercell: 4 s on 16 vCPUs (AMD EPYC).", "r²SCAN+rVV10 single point (4 atoms, 1,200 k-points): 11 s on 4 vCPUs (AMD EPYC).", "r²SCAN+rVV10 single point, 2 runs (4 atoms, 1,200 k-points): 13 to 14 s each on 4 vCPUs (AMD EPYC).", "r²SCAN+rVV10 single point, 2 runs (48 atoms, 100 k-points): 68 to 83 s each on 16 vCPUs (AMD EPYC).", "r²SCAN+rVV10 relaxation in a fixed cell, 6 runs (48 atoms, 18 k-points): from 36 s (4 steps) to 82 s (5 steps) on 16 vCPUs (AMD EPYC), summing to 5.5 min.", "Together these used 2.2 vCPU-hours.", "Its runs, timed or not, include those on the perfect crystal, but not any shared ones behind its elements' energies and its competing phases."]}}